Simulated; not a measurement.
{"formula": "Lu5Sn3", "space_group": "P6_3/mcm", "property": "a calculation that gave no result", "of": "relaxed structure and ground state", "method": {"name": "HSE06", "program": "VASP 6.6.1", "in_general": "The crystal is relaxed with density functional theory in VASP, a plane-wave PAW code, using HSE06, a hybrid functional with a quarter of exact exchange at short range, with spin. DFT starts from a learned potential's guess (PET-MAD or PET-OMat) where that lies near the starting structure, and from the starting structure too where the guess goes far. A few collinear magnetic orders are tried wherever a moment survives, and the relaxation keeps the starting symmetry unless such an order lowers it. All this is at 0 K, for perfectly ordered crystals, without zero-point energy, spin–orbit coupling, a Hubbard U or long-range dispersion forces. VASP gives the energies, forces and stresses, and our own optimiser moves the atoms and the cell, with the stress corrected for the finite cutoff."}, "notes": ["Its times may leave out other runs that it had begun."], "structure": {"relaxed_in": null, "starting_structure": "a calculated one from the Materials Project", "before_relaxation": {"space_group": "P6_3/mcm", "cell": {"a": 8.708, "c": 6.368}, "sites": [["Lu", "4d", "1/3", "2/3", 0], ["Lu", "6g", 0.2373, 0, 0.25], ["Sn", "6g", 0.6054, 0, 0.25]]}}, "notes_on_the_results": {"notes": ["The cell is over our size limit for HSE06 in VASP, which counts its volume, electrons and k-points."]}, "run_times": {"this_calculation": ["VASP, r²SCAN single point, 2 runs (16 atoms, light settings): 14 min (3×3×3 k-mesh, spin-polarised) and 17 min (80 k-points) on 4 vCPUs (Intel Xeon).", "VASP, r²SCAN single point, 2 runs (16 atoms): 15 min (175 k-points) and 16 min (80 k-points, spin-polarised, light settings) on 16 vCPUs.", "The learned potential PET-OMat, finite-difference Hessian to precondition DFT's relaxation, 2 runs (16 atoms): 8 to 9 s each on 4 vCPUs (AMD EPYC).", "VASP, r²SCAN relaxation, 2 runs (16 atoms, 80 k-points, spin-polarised, 3 steps): 56 to 65 min each on 16 vCPUs (Intel Xeon).", "Together these used 43 vCPU-hours."]}}